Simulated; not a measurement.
{"molecule": "GaMe2(iPr-amd)", "what": "The cross section and rate for the ionisation of (N,N'-diisopropylacetamidinato)dimethylgallium by electrons, with its polarisability, in the gas", "formula": "C10H23GaN2", "ligands": {"Me": "methyl", "iPr-amd": "N,N'-diisopropylacetamidinato"}, "about": "Each species is calculated as one molecule in vacuum, in its lowest form found. Molecules are chosen to fill series, and some have never been made.", "series": ["The ions of MMe2(iPr-amd), in the gas", "The ions of GaMe2X, in the gas"], "method": {"structure": "The lowest form found of the neutral, a singlet, from starts that the learned potential OrbMol-v2 proposed. It was relaxed in ωB97X-D3(BJ), in PySCF.", "cross_section": "The binary-encounter-Bethe (BEB) model of Kim and Rudd (Phys. Rev. A 50, 3954), a formula with no fitted constant, on the binding and kinetic energies of Hartree–Fock orbitals from PySCF 2.15.1. Those are in def2-TZVP. The level with the largest share (100%) of the orbital that ωB97X-D3(BJ)'s ion lacks is moved to ωB97M-V's vertical ionisation energy, as is any that lies above that, and the others keep Hartree–Fock's energies, which are often too deep. The rates depend strongly on those levels, so they're rougher than the peak. It's the total over all the ions that a collision gives, but leaves out excitation followed by autoionisation. Orbitals of like energies are listed together. Atoms beyond Ne have that basis uncontracted, and SBKJC core potentials, after Huo and Kim (Chem. Phys. Lett. 319, 576). Ionisation from those cores is left out.", "on_G₀W₀'s_levels": "The same sum, on ωB97X-D3(BJ)'s orbitals in that basis, with their binding energies from PySCF's G₀W₀ (density-fitted, by analytic continuation), and with no level moved. Each estimates a band of the photoelectron spectrum, without spin–orbit coupling, though beyond about 20 eV a real band often breaks up into satellites. Levels that DFT puts deeper than 40 eV only keep DFT's energies, and are marked so. A level's make-up is Löwdin's, in the free atoms' orbitals.", "dipole_and_polarisability": "ωB97M-V without its VV10 term, in PySCF, with all electrons in x2c-TZVPPall and diffuse functions. The polarisability is the electronic part alone, from the dipole in small static fields."}, "checks_against_measurements": ["On 13 measured peak cross sections of main-group molecules (etchants, CO2 and halides of Si, Ga, Ge and Sn), BEB on Hartree–Fock's levels is off by a mean of 1.54 Å² (20.6%), and it misses the limits that were set beforehand (20% in values, 50% in their differences, and 85% of those with the right sign). Its mean signed error is -9.8%, and its largest is 3.71 Å². Its differences between related molecules are 38% off, and 10 of the 11 that are clearly not zero have the right sign. On those 13, BEB on G₀W₀'s levels is off by 22.7%, and misses the limits too. On 7 more (alcohols, oxides of nitrogen and C2H2), which are too few to judge, the two are off by 12.5% and 20.6%, or 16.1% and 19.5% with a rough value for SiMe4.", "The rates, and the cross sections away from the peak, aren't checked.", "On 240 measured photoelectron bands up to 20 eV, of 50 small closed-shell molecules with no metal (matched in order), G₀W₀ is off by a mean of 0.24 eV (1.6%) and at most 1.0 eV, which passes the limit of 3% that was set beforehand. On 58 measured first bands of closed shells, many with heavy atoms, G₀W₀ is off by a mean of 0.15 eV (1.3%) and at most 0.5 eV, which passes the limit of 3% that was set beforehand. Radicals' aren't checked.", "On 16 measured polarisabilities (of hydrides, halides, three metallocenes and OsO4), ωB97M-V is off by a mean of 0.31 Å³ (3.6%), which passes the limit of 6% that was set beforehand, as do its trends. It had no case like this one, so this counts as unchecked."], "vertical_ionisation_energy_eV": {"ωB97M-V": 7.53, "PBE0-D3(BJ)": 7.36, "r²SCAN-D4": 7.29, "B2GP-PLYP-D3(BJ)": 7.6}, "Hartree–Fock_orbitals_[binding_eV,kinetic_eV,electrons]": [[8.8, 46.8, 2, "moved to the ionisation energy"], [9.7, 35.7, 2], [10.6, 43.2, 2], [11.7, 45.5, 2], [12.4, 36.5, 2], [13.2, 36.7, 2], [13.3, 31.7, 4], [13.7, 30.3, 2], [14.0, 26.2, 6], [14.1, 30.9, 6], [14.6, 27.3, 2], [14.6, 29.1, 4], [15.4, 29.2, 4], [15.8, 27.7, 2], [16.5, 28.1, 4], [16.9, 27.7, 2], [18.0, 33.1, 2], [18.5, 31.3, 2], [19.7, 36.7, 2], [21.1, 39.2, 2], [22.8, 40.4, 2], [24.2, 37.2, 4], [25.3, 35.0, 4], [27.1, 40.5, 2], [27.2, 47.0, 2], [28.9, 45.7, 2], [30.4, 312.1, 2], [30.4, 343.8, 8], [31.9, 78.5, 2], [34.8, 51.8, 2], [121.5, 166.7, 6], [177.5, 88.5, 2], [305.6, 435.9, 20], [422.5, 601.8, 4]], "BEB_cross_section_Å²": {"8 eV": 0.0903, "10 eV": 0.534, "12 eV": 1.33, "15 eV": 3.7, "20 eV": 10.7, "30 eV": 21.3, "50 eV": 30.5, "70 eV": 32.7, "100 eV": 32.1, "200 eV": 25.8, "500 eV": 15.4, "1000 eV": 9.41}, "its_peak": {"eV": 76, "Å²": 32.8}, "BEB_rate_coefficient_for_Maxwellian_electrons_m³_per_s": {"kT = 2 eV": {"value": 8.7e-16, "with_the_methods'_highest_and_lowest_ionisation_energies": [8.5e-16, 9.6e-16]}, "kT = 3 eV": {"value": 6.2e-15, "with_the_methods'_highest_and_lowest_ionisation_energies": [6.1e-15, 6.5e-15]}, "kT = 5 eV": {"value": 4e-14, "with_the_methods'_highest_and_lowest_ionisation_energies": [3.9e-14, 4e-14]}, "kT = 10 eV": {"value": 2.1e-13, "with_the_methods'_highest_and_lowest_ionisation_energies": [2.1e-13, 2.2e-13]}}, "on_G₀W₀'s_levels": {"G₀W₀_levels_[binding_eV,kinetic_eV,electrons,make-up]": [[7.8, 49.1, 2, "84% N 2p"], [9.1, 38.3, 2, "74% C 2p"], [9.6, 46.7, 2, "41% C 2p, 34% N 2p"], [10.5, 49.5, 2, "48% N 2p"], [11.4, 36.8, 2, "63% C 2p"], [12.2, 38.5, 2, "60% C 2p, 24% H 1s"], [12.4, 32.1, 4, "62% C 2p, 32% H 1s"], [12.7, 31.3, 2, "52% C 2p, 33% H 1s"], [13.0, 36.1, 2, "47% C 2p, 33% H 1s"], [13.2, 27.1, 8, "57% C 2p, 36% H 1s"], [13.2, 31.5, 2, "54% C 2p, 23% H 1s"], [13.7, 29.4, 6, "57% C 2p, 31% H 1s"], [14.3, 30.0, 4, "66% C 2p, 27% H 1s"], [14.7, 28.8, 2, "60% C 2p, 32% H 1s"], [15.3, 28.7, 6, "63% C 2p, 23% H 1s"], [16.3, 34.4, 2, "56% C 2p"], [16.8, 31.6, 2, "55% C 2p, 23% N 2p"], [17.5, 36.9, 2, "41% C 2p"], [18.8, 41.1, 2, "31% C 2p, 28% H 1s"], [20.2, 43.5, 2, "29% C 2s, 23% N 2p"], [21.2, 50.3, 4, "48% C 2s, 36% H 1s"], [22.3, 36.0, 4, "48% C 2s, 33% H 1s"], [23.5, 148.0, 2, "33% Ga 3d, 24% C 2s"], [23.6, 163.2, 2, "38% Ga 3d, 24% C 2s"], [24.3, 209.8, 2, "55% Ga 3d, 20% C 2s"], [24.4, 338.7, 6, "96% Ga 3d"], [24.5, 245.0, 2, "66% Ga 3d"], [25.1, 45.7, 2, "57% C 2s"], [26.8, 50.1, 2, "34% N 2s, 29% C 2s"], [29.2, 50.2, 2, "39% N 2s, 33% C 2s"], [103.8, 165.6, 6, "100% Ga 3p", "DFT's"], [154.6, 87.9, 2, "99% Ga 3s", "DFT's"], [279.6, 435.5, 20, "99% C 1s", "DFT's"], [391.5, 601.3, 4, "100% N 1s", "DFT's"]], "BEB_cross_section_Å²": {"8 eV": 0.0286, "10 eV": 0.566, "12 eV": 1.64, "15 eV": 5.25, "20 eV": 13.5, "30 eV": 25.4, "50 eV": 34.9, "70 eV": 36.9, "100 eV": 35.9, "200 eV": 28.7, "500 eV": 17.0, "1000 eV": 10.4}, "its_peak": {"eV": 74, "Å²": 37.0}, "BEB_rate_coefficient_for_Maxwellian_electrons_m³_per_s": {"kT = 2 eV": 1e-15, "kT = 3 eV": 7.8e-15, "kT = 5 eV": 4.9e-14, "kT = 10 eV": 2.6e-13}, "agreement": "Its first level, at 7.83 eV, is 4% above ωB97M-V's vertical ionisation energy. Its peak is 13% above that on Hartree–Fock's levels, and its rate at kT = 3 eV is 26% above theirs."}, "in_ωB97M-V": {"dipole_moment_D": 3.0, "mean_polarisability_Å³": 25.1}, "atoms_in_ωB97X-D3(BJ)_Å": "Ga 0.000 0.000 0.000; C 0.835 -1.360 -1.160; H 0.364 -2.347 -1.026; H 1.908 -1.477 -0.935; H 0.739 -1.078 -2.220; C -0.037 -0.058 1.971; H -0.593 0.803 2.376; H -0.520 -0.978 2.338; H 0.982 -0.033 2.393; C -3.503 -0.725 -0.255; C -3.022 0.364 -1.212; C -3.028 -0.125 -2.665; N -1.693 0.768 -0.801; C -1.082 1.905 -1.105; C -1.724 3.080 -1.794; N 0.189 1.876 -0.729; C 1.107 2.997 -0.759; C 1.022 3.809 0.539; C 2.520 2.459 -0.984; H -2.831 -1.599 -0.310; H -4.521 -1.060 -0.509; H -3.499 -0.360 0.783; H -3.717 1.221 -1.126; H -4.035 -0.448 -2.975; H -2.696 0.670 -3.351; H -2.338 -0.976 -2.776; H -1.265 3.225 -2.784; H -2.802 2.933 -1.929; H -1.563 4.000 -1.215; H 0.855 3.661 -1.607; H 0.004 4.200 0.695; H 1.722 4.660 0.527; H 1.268 3.166 1.399; H 2.800 1.781 -0.160; H 3.258 3.275 -1.022; H 2.574 1.888 -1.923", "run_times": ["ωB97X-D3(BJ) relaxations of a neutral species, with its vibrations, and its single points in four functionals and with spin–orbit coupling, and its ions at that structure, its Hartree–Fock orbitals and its dipole in small fields, in PySCF (36 atoms): 2,803 s on 16 vCPUs (Intel Xeon).", "ωB97X-D3(BJ) single points of a neutral and its cation, with the neutral's Hartree–Fock orbitals and G0W0 levels, in PySCF (36 atoms): 510 s on 16 vCPUs (AMD EPYC)."]}